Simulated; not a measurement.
{"formula": "CuAu2Zn", "space_group": "P4/mmm", "property": "electric field gradients and quadrupole couplings", "method": {"name": "r²SCAN", "program": "dft", "known_error": "These runs use's own PAW data, which differ from the ground state's."}, "notes": ["The gradients are for atoms at rest. Vzz is the tensor's principal value of largest size. A coupling is the size of eQVzz/h, for the isotope's tabulated quadrupole moment Q (Stone, IAEA, INDC(NDS)-0833, 2021).", "Spin–orbit coupling is left out, which can move the gradients at and beside Au. In our tests it moved some heavy elements' by next to nothing, and Bi's in Bi₂Se₃ by over half."], "caution": "Some of these results are doubtful; see the notes after them.", "structure": {"cell": {"a": 4.152, "c": 3.491}, "sites": [["Cu", "1a", 0, 0, 0], ["Au", "2e", 0, 0.5, 0.5], ["Zn", "1c", 0.5, 0.5, 0]], "relaxed_in": "r²SCAN", "starting_structure": "a calculated one from the Open Quantum Materials Database"}, "values": {"sites": {"Cu": {"Vzz_1e21_V_per_m2": -1.27, "asymmetry": 0.0, "isotope": "63Cu", "quadrupole_coupling_size_MHz": 6.78, "highest_NQR_line_MHz": 3.39}, "Au": {"Vzz_1e21_V_per_m2": -9.18, "asymmetry": 0.6, "Vzz_axis": "at right angles to c", "isotope": "197Au", "quadrupole_coupling_size_MHz": 121, "highest_NQR_line_MHz": 64.2}, "Zn": {"Vzz_1e21_V_per_m2": 0.06, "asymmetry": 0.0, "isotope": "67Zn", "quadrupole_coupling_size_MHz": 0.187, "highest_NQR_line_MHz": 0.056}}}, "ground_state": {"method": "r²SCAN", "program": "dft", "energy_above_hull_meV_per_atom": 0, "magnetic_order": "none"}, "notes_on_the_results": {"notes": ["By Löwdin's projections in the DFT code, Au's d orbitals hold 9.78 electrons, and dxy + dx²−y² − (dxz + dyz)/2 − dz² is 0.00, with z along the axis of Vzz. These counts move charge from anions to cations, so they compare only between sites with like neighbours, and to about 0.03 electron. A positive imbalance makes Vzz more positive, but uneven p orbitals, which aren't counted, often outweigh it.", "The gradient at Au is less sure than the known error says. Those of linear gold(I) were 11 to 38% too small, and those of square-planar gold(III) up to 1.9 mm/s off, most of all where the measured one is near zero.", "At Cu and Zn, a coarser mesh of k-points may change the gradient by up to a quarter, or by 0.04 × 10²¹ V/m² where it is small."]}, "run_times": {"this_property": ["r²SCAN single point with electric field gradients (4 atoms, 15,884 k-points): 2.8 min on 4 vCPUs (Intel Xeon).", "r²SCAN single point with electric field gradients on a coarser k-mesh as a check (4 atoms, 6,272 k-points): 24 s on 4 vCPUs (Intel Xeon).", "r²SCAN single point (4 atoms, 3,328 k-points): 27 s on 4 vCPUs (AMD EPYC).", "Together these used 14 vCPU-minutes."]}}